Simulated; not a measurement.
{"material": "amorphous Ge₀.₅Ta₀.₅O₁.₃₇N₀.₅₉ on 4H-SiC", "family": "amorphous insulators on GaN and silicon carbide", "design": {"channel": "4H-SiC", "host": "Ta", "guest": "Ge", "share": 0.5, "nitrogen": 0.3}, "what": "one cell of amorphous Ge₀.₅Ta₀.₅O₁.₃₇N₀.₅₉", "formula": "Ta18Ge18N20O51", "method": "Quenched from the melt with the learned potential PET-MAD, which also gave the vibrations, and relaxed with its cell in r²SCAN (our DFT code). The gap with vibrations is from one snapshot, so its difference from the gap at rest is noisy. A gap is at Γ. It passes over one filled level for every 20 anions, and up to as many empty ones that are spread over fewer than ten atoms. The optical permittivity is from r²SCAN in VASP.", "check_against_measurements": {"summary": "Barriers for holes were compared with 18 photoemission values from three groups, mostly of simple oxides on GaN. A change of insulator within one group's values was 0.63 eV off, against 1.03 eV for predicting no change, but among the metal oxides alone it was hardly better than predicting no change. Barriers for electrons failed the same check (1.6 eV off, no better than no change), and oxynitrides, the interface's own dipole and the other properties are unchecked.", "properties": {"barrier for holes": {"bar": "missed, with an error in a change of 0.63 eV, where 0.5 was allowed and predicting no change gives 1.03", "least_change_taken_as_resolved": "0.65 eV"}}, "failed": {"barrier for electrons": "an error in a change of 1.63 eV, against a bar of 0.50 and 1.60 for predicting no change"}}, "known_limit": "Against 12 measured cases on GaN and SiC, ten of this method's conduction edges were within about 0.8 eV, as often high as low. MgO's was about 3 eV too low, and that of an oxide of Al and Ti 1.5 eV too high. So a change in the barrier for electrons between insulators was no better than predicting none.", "caveats": ["By our own rule, a cell is partly crystallised if its cations' strongest Bragg peak is over half a perfect crystal's. Glassy ones have 0.15 to 0.4 of it, and some lie between.", "The hybrid's gaps of these glasses can miss those of real films by about 2 eV either way. Silica's is 9.9 eV against a measured 8.9 (Afanas'ev and Stesmans, 2000), and MgO's barriers on GaN are 2.3 eV for holes and 0.1 for electrons, against a measured 1.2 and 2.8 (Supardan and colleagues, 2019)."], "quench_ps": 15.0, "partly_crystallised": false, "density_g_cm3": 5.877, "optical_permittivity_zz": 4.184, "gap_ev": {"r2scan": 3.018, "hse06": 3.927, "dielectric_dependent_pbe0": 4.591, "dielectric_dependent_pbe0_with_vibrations": 4.281}, "cations": {"Ge": {"anions_around": 4.056, "median_bond_angstrom": 1.806}, "Ta": {"anions_around": 5.556, "median_bond_angstrom": 1.958}}, "largest_force_left_ev_angstrom": 0.062, "structure_from_learned_potential": {"lattice_angstrom": [[11.707, 0.0, 0.0], [0.0, 11.707, 0.0], [0.0, 0.0, 11.707]], "sites_fractional": [["Ta", 0.0772, 0.7067, 0.5581], ["Ta", 0.2796, 0.533, 0.5737], ["Ge", 0.5925, 0.2005, 0.3496], ["O", 0.1311, 0.6053, 0.4243], ["N", 0.3325, 0.9141, 0.4196], ["Ta", 0.0801, 0.485, 0.0116], ["O", 0.5441, 0.6227, 0.6481], ["Ta", 0.9739, 0.1711, 0.4696], ["N", 0.3268, 0.5281, 0.7296], ["O", 0.2631, 0.4482, 0.3101], ["O", 0.5879, 0.8794, 0.7797], ["O", 0.8045, 0.3364, 0.8334], ["O", 0.0697, 0.8432, 0.4813], ["Ta", 0.0287, 0.9066, 0.327], ["N", 0.257, 0.7122, 0.5967], ["O", 0.5939, 0.6594, 0.4131], ["O", 0.1878, 0.6043, 0.0988], ["O", 0.7747, 0.5654, 0.7544], ["N", 0.7774, 0.7683, 0.8912], ["Ge", 0.7198, 0.8601, 0.0093], ["O", 0.1275, 0.191, 0.1745], ["Ge", 0.7953, 0.6191, 0.6163], ["N", 0.5472, 0.6417, 0.1692], ["N", 0.9453, 0.3463, 0.5479], ["O", 0.994, 0.7257, 0.0732], ["Ta", 0.3689, 0.0861, 0.7354], ["Ta", 0.016, 0.3022, 0.1795], ["Ta", 0.2954, 0.878, 0.2491], ["O", 0.8727, 0.1396, 0.594], ["Ge", 0.2356, 0.1192, 0.2501], ["Ge", 0.5857, 0.7264, 0.5462], ["N", 0.5956, 0.2205, 0.1999], ["N", 0.7457, 0.8083, 0.1504], ["N", 0.1662, 0.9882, 0.2961], ["N", 0.5021, 0.851, 0.5444], ["O", 0.4001, 0.5473, 0.4734], ["Ge", 0.1511, 0.7527, 0.0727], ["O", 0.6864, 0.3095, 0.6472], ["O", 0.7541, 0.9798, 0.9267], ["Ta", 0.7991, 0.3818, 0.9808], ["Ge", 0.3764, 0.3357, 0.312], ["O", 0.8436, 0.9427, 0.7069], ["N", 0.3365, 0.0315, 0.1665], ["O", 0.3222, 0.6684, 0.2862], ["Ge", 0.5688, 0.5596, 0.0422], ["Ge", 0.0767, 0.3886, 0.6226], ["O", 0.7234, 0.7492, 0.6009], ["Ge", 0.3297, 0.0604, 0.0135], ["O", 0.2513, 0.1772, 0.785], ["N", 0.0926, 0.3242, 0.9944], ["Ge", 0.8664, 0.0902, 0.7348], ["O", 0.9555, 0.9293, 0.181], ["O", 0.2885, 0.8214, 0.0901], ["O", 0.6465, 0.2886, 0.9666], ["O", 0.3558, 0.152, 0.5867], ["Ta", 0.2044, 0.6795, 0.7951], ["Ta", 0.5043, 0.2785, 0.0841], ["O", 0.9815, 0.1199, 0.826], ["O", 0.9282, 0.4892, 0.9677], ["O", 0.5106, 0.1653, 0.7647], ["N", 0.5611, 0.8538, 0.0275], ["O", 0.1887, 0.1036, 0.9737], ["O", 0.5474, 0.4097, 0.7875], ["Ta", 0.1775, 0.5718, 0.273], ["O", 0.1461, 0.778, 0.2415], ["Ta", 0.4811, 0.5527, 0.7735], ["Ge", 0.5828, 0.7924, 0.1712], ["N", 0.7189, 0.5286, 0.0049], ["O", 0.1622, 0.769, 0.9201], ["O", 0.3648, 0.2907, 0.1695], ["O", 0.9268, 0.6508, 0.5636], ["O", 0.4263, 0.1759, 0.9882], ["Ta", 0.1114, 0.2093, 0.8733], ["O", 0.0795, 0.3219, 0.7561], ["Ge", 0.4912, 0.9317, 0.4054], ["Ge", 0.253, 0.2259, 0.5088], ["O", 0.4782, 0.4555, 0.2791], ["Ge", 0.3397, 0.8427, 0.5586], ["N", 0.2759, 0.2196, 0.3595], ["Ge", 0.7405, 0.8908, 0.7991], ["O", 0.9706, 0.2573, 0.3305], ["N", 0.0607, 0.4589, 0.1904], ["N", 0.5563, 0.6396, 0.9009], ["O", 0.1511, 0.551, 0.8794], ["Ta", 0.7814, 0.3526, 0.5319], ["O", 0.7262, 0.2595, 0.413], ["O", 0.3232, 0.942, 0.6726], ["Ta", 0.47, 0.6054, 0.3199], ["O", 0.9457, 0.0306, 0.3997], ["O", 0.4855, 0.4386, 0.0363], ["O", 0.1094, 0.5392, 0.6382], ["N", 0.4859, 0.8475, 0.2747], ["O", 0.7475, 0.5086, 0.5245], ["O", 0.9336, 0.7583, 0.3172], ["N", 0.2169, 0.3702, 0.5526], ["Ge", 0.7192, 0.6274, 0.8811], ["O", 0.7332, 0.1329, 0.7812], ["O", 0.1171, 0.1536, 0.5313], ["Ge", 0.8983, 0.788, 0.1754], ["O", 0.4847, 0.2861, 0.412], ["O", 0.0769, 0.7465, 0.7176], ["N", 0.3807, 0.9786, 0.8895], ["Ta", 0.6373, 0.2626, 0.7984], ["O", 0.3667, 0.7302, 0.8244], ["O", 0.5738, 0.0585, 0.4054], ["Ta", 0.4712, 0.8434, 0.8875], ["O", 0.8734, 0.2937, 0.0977]]}, "structure_after_r2scan": {"lattice_angstrom": [[11.729, -0.146, -0.115], [-0.146, 11.449, -0.044], [-0.115, -0.044, 11.915]], "sites_fractional": [["Ta", 0.0775, 0.7064, 0.5586], ["Ta", 0.2814, 0.5353, 0.5565], ["Ge", 0.5977, 0.2031, 0.346], ["O", 0.1391, 0.5963, 0.4328], ["N", 0.3388, 0.9128, 0.4206], ["Ta", 0.0829, 0.4794, 0.0093], ["O", 0.5495, 0.6229, 0.6475], ["Ta", 0.9701, 0.1716, 0.4662], ["N", 0.3287, 0.5252, 0.7137], ["O", 0.2682, 0.4573, 0.3097], ["O", 0.5854, 0.8843, 0.7784], ["O", 0.8044, 0.3364, 0.8393], ["O", 0.0614, 0.8466, 0.4893], ["Ta", 0.0275, 0.9025, 0.3335], ["N", 0.2584, 0.7129, 0.5946], ["O", 0.6032, 0.6604, 0.4102], ["O", 0.1767, 0.6122, 0.0982], ["O", 0.7808, 0.5684, 0.7572], ["N", 0.7759, 0.7759, 0.8917], ["Ge", 0.7179, 0.8703, 0.0052], ["O", 0.129, 0.1863, 0.1789], ["Ge", 0.7981, 0.6171, 0.6196], ["N", 0.5489, 0.6458, 0.1623], ["N", 0.9484, 0.3514, 0.5525], ["O", 0.9863, 0.7401, 0.065], ["Ta", 0.3672, 0.0849, 0.7429], ["Ta", 0.0169, 0.2967, 0.1806], ["Ta", 0.2844, 0.8692, 0.2605], ["O", 0.8638, 0.1476, 0.5886], ["Ge", 0.2393, 0.1181, 0.2541], ["Ge", 0.5928, 0.7244, 0.5431], ["N", 0.5986, 0.2233, 0.1992], ["N", 0.7449, 0.8216, 0.1445], ["N", 0.1658, 0.9872, 0.307], ["N", 0.5088, 0.8494, 0.5398], ["O", 0.4024, 0.5644, 0.4654], ["Ge", 0.1367, 0.7533, 0.0463], ["O", 0.686, 0.3116, 0.651], ["O", 0.7531, 0.9917, 0.9243], ["Ta", 0.7979, 0.3796, 0.9859], ["Ge", 0.3817, 0.3417, 0.3122], ["O", 0.8385, 0.9437, 0.7037], ["N", 0.3364, 0.0272, 0.1742], ["O", 0.3234, 0.678, 0.2749], ["Ge", 0.5708, 0.5611, 0.0379], ["Ge", 0.0811, 0.387, 0.6302], ["O", 0.7306, 0.75, 0.5999], ["Ge", 0.3204, 0.0457, 0.0202], ["O", 0.2509, 0.1719, 0.7966], ["N", 0.0881, 0.3142, 0.9985], ["Ge", 0.8609, 0.0957, 0.7264], ["O", 0.9615, 0.9378, 0.1875], ["O", 0.2448, 0.8463, 0.0947], ["O", 0.6454, 0.2869, 0.9678], ["O", 0.3467, 0.1508, 0.5962], ["Ta", 0.2062, 0.6602, 0.7808], ["Ta", 0.5026, 0.2745, 0.085], ["O", 0.9754, 0.1171, 0.8218], ["O", 0.9315, 0.4904, 0.9707], ["O", 0.5081, 0.1657, 0.7735], ["N", 0.5587, 0.8616, 0.0238], ["O", 0.1797, 0.0901, 0.9765], ["O", 0.5479, 0.4128, 0.7889], ["Ta", 0.1741, 0.5775, 0.2744], ["O", 0.1425, 0.7691, 0.2756], ["Ta", 0.4788, 0.5572, 0.7686], ["Ge", 0.5839, 0.8009, 0.1656], ["N", 0.7209, 0.5305, 0.0032], ["O", 0.1657, 0.7568, 0.9043], ["O", 0.3682, 0.2903, 0.1732], ["O", 0.9299, 0.6401, 0.5647], ["O", 0.4184, 0.1671, 0.9957], ["Ta", 0.1091, 0.2005, 0.8769], ["O", 0.0858, 0.3172, 0.7599], ["Ge", 0.4959, 0.9297, 0.4027], ["Ge", 0.2516, 0.2238, 0.5084], ["O", 0.4826, 0.4645, 0.2783], ["Ge", 0.3474, 0.8423, 0.558], ["N", 0.2803, 0.2235, 0.3626], ["Ge", 0.7388, 0.8978, 0.7994], ["O", 0.973, 0.2589, 0.3311], ["N", 0.0652, 0.457, 0.1907], ["N", 0.5589, 0.6431, 0.8999], ["O", 0.16, 0.5345, 0.8795], ["Ta", 0.7835, 0.3478, 0.5376], ["O", 0.7325, 0.2561, 0.4135], ["O", 0.3369, 0.9339, 0.6774], ["Ta", 0.4755, 0.6195, 0.3125], ["O", 0.9393, 0.0253, 0.4034], ["O", 0.4856, 0.4361, 0.036], ["O", 0.1176, 0.5423, 0.6489], ["N", 0.4895, 0.8372, 0.2767], ["O", 0.7449, 0.505, 0.5291], ["O", 0.9254, 0.7543, 0.3084], ["N", 0.2141, 0.3699, 0.551], ["Ge", 0.7212, 0.6289, 0.8801], ["O", 0.7271, 0.1312, 0.7723], ["O", 0.1133, 0.1509, 0.5255], ["Ge", 0.8952, 0.7977, 0.1715], ["O", 0.4932, 0.2903, 0.408], ["O", 0.0823, 0.7461, 0.7131], ["N", 0.3729, 0.9689, 0.8936], ["Ta", 0.6384, 0.2668, 0.7998], ["O", 0.3697, 0.7139, 0.8213], ["O", 0.5805, 0.0584, 0.4008], ["Ta", 0.4729, 0.8408, 0.8829], ["O", 0.8707, 0.2923, 0.1026]]}, "run_times": ["r²SCAN and HSE06 on the channel's crystal in our DFT code (8 atoms): 8 s on 16 vCPUs (Intel Xeon).", "melt, quench and vibrations of the glass with PET-MAD, 6 runs (107 atoms): 2,219 to 2,381 s each on 4 vCPUs (AMD EPYC).", "r²SCAN relaxation of the glass in our DFT code, 6 runs (107 atoms): 186 to 744 s each on 16 vCPUs (AMD EPYC, Intel Xeon).", "levels of the glass in our DFT code, once with HSE06 and twice with dielectric-dependent PBE0, 6 runs (107 atoms): 331 to 685 s each on 16 vCPUs (AMD EPYC, Intel Xeon).", "melt and quench of the insulator on the channel with PET-MAD, 10 runs (279 atoms): 1,032 to 4,275 s each on 16 vCPUs (AMD EPYC, Intel Xeon).", "r²SCAN relaxation of the stack in our DFT code, 10 runs (375 atoms): 176 to 463 s each on 16 vCPUs (AMD EPYC, Intel Xeon)."]}